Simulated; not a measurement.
{"film": "amorphous In–Zn oxide (In:Zn = 1:2)", "defect": "an oxygen vacancy", "method": "Plane-wave PAW DFT in VASP 6.6.1, with the potentials In_d, Ga_d_GW, Zn, O and H, at 450 eV, in a periodic amorphous cell of about 72 metal atoms, made self-consistent at the one k-point (¼, ¼, ¼). Each run begins with a rough one in PBEsol, which in a charged cell gives a BRMIX warning, as it starts from neutral atoms. Every run is a single point at a structure that r²SCAN relaxed in our DFT code, in a cell that a learned potential had quenched. A defect's structure is a minimum from a search about one site. It needn't be the lowest there, nor its charge the stable one. The cell has one defect for about 100 O, and a uniform background cancels any charge. Its O are matched to the perfect film's by the least movement, which also names any vacant site, and a distance from the defect is from the nearest of that site and its H. r²SCAN and LAK are meta-GGAs, and HSE06 is a screened hybrid. A hyperfine coupling, as ESR or ENDOR sees it, is between the cell's one unpaired electron and a nucleus, with the atoms at rest, scalar relativity and no spin–orbit coupling. It has an isotropic (Fermi contact) part and a dipolar one, and its principal values include both. The core's polarisation is included for O, and left out for the metals. The nuclear g-factors are 5.586 for ¹H, −0.758 for ¹⁷O, 1.231 for ¹¹⁵In, 1.344 for ⁶⁹Ga and 0.350 for ⁶⁷Zn, from PySCF's table. An atom's spin is that within its own sphere, so the atoms' spins add up to less than one, and H's small sphere holds only about 37% of a neutral H atom's. The spread is the share of the atoms over which the spin lies, by the participation ratio of their spins' sizes. The pattern's standard deviation is that in field of all the ESR lines together, resolved splittings included, from the couplings of all the cell's In, Ga and H, taken as those isotopes, over all directions, at a g of 2 and in a much greater field. It isn't one line's width, and where one nucleus gives most of it, ESR may see separate lines. In, Ga and Zn count as bonded to O within 2.65, 2.35 and 2.5 Å, and to H within 2.45, 2.2 and 2.25, and H to O within 1.3.", "film's_making": "The film is modelled by 7 cubic, periodic and stoichiometric cells of 156 atoms, with no surface and no hydrogen of their own. A learned potential cooled each from a melt, at 10 K/ps from 1,900 to 700 K, at no pressure. 1 more of this film's cells was dropped for beginning to crystallise. r²SCAN relaxed the cells to zero pressure, though a cube keeps a shear stress of about 1 GPa, and aged them: it put a vacancy (neutral, and +2) or a proton at each O, or a hydride beside each metal atom, relaxed, undid that and relaxed again, and kept any form that was over 0.04 eV lower with no O–O or metal–metal bond. A wider search can still find lower ones. A sputtered or ALD film isn't made so, and its structure may differ.", "known_errors": "Such a form is almost never the stable one, and many sites have none. Of about 2,100, 99% lay over the mean of the two neighbouring charges in HSE06, and a neutral H atom by 1.7 to 3.2 eV. In eight small radicals in r²SCAN, each element's largest principal values were on average within 3% of those of PySCF with all electrons. In another, whose spin lies in a p orbital of O, r²SCAN's isotropic part there was 50% too large, and HSE06's 4%. At a Zn with spin in its d shell, the core's term that is left out can exceed the isotropic coupling. In six defects' cells in r²SCAN, four k-points moved the largest isotropic coupling by at most 3%, though in three the gap closed, so a larger cell, which wasn't tried, might not hold the electron so. LAK's and HSE06's values are at r²SCAN's structure, and would differ at their own. No second code has repeated a film.", "lab_check": "Against the largest principal values at ten nuclei, of interstitial Zn in ZnSe, H in CaF₂, muonium in MgO and the radicals ZnH, GaO and InO, HSE06's median miss was 5%, with eight within 30%, which passes our bars of 15% and three quarters. r²SCAN's was 5%, and LAK's 6%. But the only Ga and In among them, in GaO and InO, were 46 and 68% too small in HSE06, 30 and 44% in r²SCAN, and 10 and 12% in LAK. We found no measured coupling of a vacancy, or in a film.", "series": "Hyperfine couplings: oxygen vacancies in amorphous In–Zn oxide (In:Zn = 1:2)", "cell": {"name": "cell 5, site 74", "atoms_with_no_defect": "In24 Zn48 O84", "side_Å": 12.48, "film's_density_g/cm³": 6.17}, "charge": "+1", "metals_about_the_vacant_site_in_the_perfect_film": "InZn3", "atoms_within_4_Å_of_the_defect_or_described_below,_by_their_numbers_in_this_cell,_xyz_in_Å": "the vacant site: 0.00 0.00 0.00; Zn 45: 1.42 -0.51 -0.75; O 99: -0.46 1.67 0.36; In 5: -1.32 0.27 -1.21; Zn 62: -0.40 -1.64 1.48; O 140: 1.61 -1.45 0.99; O 153: -1.61 -0.24 2.21; Zn 70: 0.78 1.94 1.78; O 75: 1.29 -2.30 -1.53; O 146: -1.40 -1.52 -2.29; O 147: 2.91 0.64 -1.07; In 12: -2.34 1.63 1.49; O 137: -3.14 0.75 -0.28; O 148: -1.13 1.97 -2.43; O 91: -1.02 -3.26 0.48; Zn 31: -0.51 -3.12 -1.40; O 112: 1.14 0.70 3.21; In 8: 2.70 -0.33 2.39; In 1: -0.72 3.46 -0.90; O 128: 2.22 2.88 0.92; Zn 47: 2.29 -3.06 -0.05; Zn 26: 2.58 2.70 -0.98; In 23: 0.95 6.14 -1.27", "about_this_form": ["In r²SCAN this form's highest filled level lies over the conduction edge or within 0.6 eV of it, so in a larger cell the band may take its electrons."], "electrons": "one more than O²⁻, OH⁻, H⁻ and H₂ need", "spin's_spread": {"r²SCAN": 0.088, "LAK": 0.074, "HSE06": 0.063}, "atom_with_the_most_spin_in_its_sphere": {"r²SCAN": "In 5", "LAK": "In 5", "HSE06": "In 5"}, "nuclei,_which_are_any_H_and_the_atoms_with_the_most_spin_or_contact_density": [{"nucleus": "¹¹⁵In of atom 5", "neighbours": "O at 2.10, 2.10, 2.10 and 2.26 Å; nearest metal Zn at 2.89 Å", "from_the_defect_Å": 1.81, "in_the_perfect_film": "O at 2.05, 2.05, 2.08 and 2.10 Å; nearest metal Zn at 3.16 Å", "moved_from_there_Å": 0.32, "spin_in_s,_p_and_d": {"r²SCAN": "0.059 0.039 0.010", "LAK": "0.064 0.048 0.008", "HSE06": "0.077 0.044 0.011"}, "isotropic_coupling_MHz": {"r²SCAN": 1826, "LAK": 1867, "HSE06": 2155}, "principal_values_MHz": {"r²SCAN": [1781, 1781, 1916], "LAK": [1811, 1815, 1975], "HSE06": [2100, 2103, 2261]}}, {"nucleus": "⁶⁷Zn of atom 45", "neighbours": "O at 1.90, 1.96 and 1.99 Å; nearest metal Zn at 2.79 Å", "from_the_defect_Å": 1.69, "in_the_perfect_film": "O at 1.90, 1.92, 1.94 and 2.06 Å; nearest metal Zn at 2.66 Å", "moved_from_there_Å": 0.29, "spin_in_s,_p_and_d": {"r²SCAN": "0.042 0.041 0.007", "LAK": "0.047 0.047 0.006", "HSE06": "0.047 0.044 0.007"}, "isotropic_coupling_MHz": {"r²SCAN": 194, "LAK": 207, "HSE06": 205}, "principal_values_MHz": {"r²SCAN": [184, 188, 209], "LAK": [196, 199, 225], "HSE06": [195, 198, 222]}}, {"nucleus": "¹⁷O of atom 146", "neighbours_(and_how_many_O_each_metal_has)": "Zn at 1.97 Å (4 O), Zn at 2.02 Å (4 O), Zn at 2.03 Å (4 O), In at 2.10 Å (4 O)", "from_the_defect_Å": 3.08, "in_the_perfect_film": "Zn at 1.97 Å (4 O), Zn at 2.03 Å (4 O), In at 2.05 Å (4 O), Zn at 2.05 Å (4 O)", "moved_from_there_Å": 0.08, "spin_in_s,_p_and_d": {"r²SCAN": "0.007 0.073 0.000", "LAK": "0.007 0.077 0.000", "HSE06": "0.009 0.076 0.000"}, "isotropic_coupling_MHz": {"r²SCAN": -64, "LAK": -68, "HSE06": -73}, "principal_values_MHz": {"r²SCAN": [-50, -50, -92], "LAK": [-54, -54, -96], "HSE06": [-58, -58, -104]}}, {"nucleus": "¹⁷O of atom 99", "neighbours_(and_how_many_O_each_metal_has)": "Zn at 1.91 Å (4 O), In at 2.20 Å (5 O), In at 2.21 Å (6 O), In at 2.26 Å (4 O)", "from_the_defect_Å": 1.77, "in_the_perfect_film": "Zn at 1.90 Å (4 O), In at 2.07 Å (5 O), Zn at 2.15 Å (5 O), In at 2.22 Å (6 O)", "moved_from_there_Å": 1.38, "spin_in_s,_p_and_d": {"r²SCAN": "0.010 0.044 0.000", "LAK": "0.011 0.049 0.000", "HSE06": "0.012 0.045 0.000"}, "isotropic_coupling_MHz": {"r²SCAN": -94, "LAK": -98, "HSE06": -109}, "principal_values_MHz": {"r²SCAN": [-86, -86, -112], "LAK": [-89, -89, -116], "HSE06": [-100, -100, -129]}}, {"nucleus": "¹¹⁵In of atom 12", "neighbours": "O at 2.06, 2.13, 2.14, 2.19 and 2.20 Å; nearest metal Zn at 2.92 Å", "from_the_defect_Å": 3.22, "in_the_perfect_film": "O at 2.04, 2.07, 2.18, 2.18 and 2.28 Å; nearest metal Zn at 2.98 Å", "moved_from_there_Å": 0.27, "spin_in_s,_p_and_d": {"r²SCAN": "0.007 0.003 0.000", "LAK": "0.005 0.003 0.000", "HSE06": "0.006 0.003 0.000"}, "isotropic_coupling_MHz": {"r²SCAN": 201, "LAK": 151, "HSE06": 176}, "principal_values_MHz": {"r²SCAN": [196, 197, 208], "LAK": [147, 148, 158], "HSE06": [172, 173, 184]}}, {"nucleus": "¹¹⁵In of atom 23", "neighbours": "O at 2.06, 2.13, 2.18, 2.32 and 2.43 Å; nearest metal In at 3.18 Å", "from_the_defect_Å": 6.34, "in_the_perfect_film": "O at 2.05, 2.12, 2.13 and 2.23 Å; nearest metal In at 3.22 Å", "moved_from_there_Å": 0.13, "spin_in_s,_p_and_d": {"r²SCAN": "0.003 0.000 0.000", "LAK": "0.002 0.000 0.000", "HSE06": "0.002 0.000 0.000"}, "isotropic_coupling_MHz": {"r²SCAN": 80.2, "LAK": 52.4, "HSE06": 55.1}, "principal_values_MHz": {"r²SCAN": [79.9, 80.1, 80.7], "LAK": [52.1, 52.3, 52.8], "HSE06": [54.8, 55.0, 55.5]}}], "ESR_pattern's_standard_deviation_mT": {"whole": {"r²SCAN": 189.3, "LAK": 192.7, "HSE06": 222.3}, "without_the_nucleus_that_adds_most": {"r²SCAN": 25.9, "LAK": 18.9, "HSE06": 22.1}}, "run_times": ["r²SCAN single point with spin, and hyperfine couplings, in VASP (155 atoms): 2,011 s on 16 vCPUs (AMD EPYC).", "LAK single point with spin, and hyperfine couplings, in VASP (155 atoms): 2,112 s on 16 vCPUs (AMD EPYC).", "HSE06 single point with spin, and hyperfine couplings, in VASP (155 atoms): 3,737 s on 32 vCPUs (AMD EPYC)."]}